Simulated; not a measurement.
{"formula": "La6SbAs3P2", "space_group": "C2/m", "property": "optical response and colour of a metal", "method": {"name": "r²SCAN+rVV10", "program": "dft", "known_error": "In our tests on 21 metals, its reflectance near 633 nm missed the measured one by 4 percentage points in the median, but by 19 to 28 in copper, TiN and AuAl₂, and in an earlier test by 38 in VN."}, "notes": ["The spectrum is that of independent particles, without local fields or spin–orbit coupling. The free electrons' damping isn't calculated, but taken as 0.1 eV. The transitions between bands are smeared by 0.1 eV, and their lifetimes, which would smooth peaks and dips, are left out.", "A reflectance is a flat surface's at normal incidence, and the colour is that of its mirror reflection in daylight. They and ε are means over polarisations. The film is free-standing and has that mean ε, and the sunlight is AM1.5G. The sphere is far smaller than the wavelength, and a value for a range is a mean over photon energy. The dip is the lowest clear local minimum from 390 to 750 nm, and its place is only rough.", "r²SCAN+rVV10 misplaces the f levels of La, so the transitions from or to them are unreliable."], "caution": "Some of these results are doubtful; see the notes after them.", "structure": {"cell": {"a": 19.084, "b": 4.376, "c": 8.775, "beta": 103.19}, "sites": [["La", "4i", 0.1687, 0, 0.5803], ["La", "4i", 0.1714, 0, 0.0903], ["La", "4i", 0.4979, 0, 0.7378], ["Sb", "2a", 0, 0, 0], ["As", "2c", 0, 0, 0.5], ["As", "4i", 0.3344, 0, 0.1684], ["P", "4i", 0.332, 0, 0.6643]], "relaxed_in": "r²SCAN+rVV10", "starting_structure": "a calculated one from the Alexandria database"}, "values": {"unscreened_plasma_energy_of_free_electrons_eV": null, "polarisation_of_plasmon_and_onset": "none, as they are those of the mean ε", "lowest_plasmon_eV": null, "interband_onset_eV": null, "reflectance_percent": {"450 nm": 33, "550 nm": 31, "633 nm": 33, "650 nm": 34}, "permittivity_at_633_nm": {"ε1": 7.9, "ε2": 8.3}, "dip_in_reflectance": {"wavelength_nm": 520, "reflectance_percent": 31}, "interband_ε2": {"0.5 eV": 8.7, "0.75 eV": 11, "1 eV": 9.9, "1.25 eV": 9.1, "1.5 eV": 8.7, "2 eV": 8.1, "3 eV": 8.8, "5 eV": 7.5}, "colour_CIELAB": {"L*": 63, "a*": 3, "b*": -2, "C*": 3}, "sunlight_absorbed_by_an_opaque_piece_percent": 65, "daylight_through_a_10_nm_film_percent": 47, "width_of_hyperbolic_range_eV": 0.0, "absorption_of_a_small_sphere_in_water_um2_per_um3": {"400 to 700 nm": 10, "700 to 1350 nm": 4.8}, "mean_interband_ε2_from_800_to_2500_nm": 9.7}, "ground_state": {"method": "r²SCAN+rVV10", "program": "dft", "energy_above_hull_meV_per_atom": 25, "magnetic_order": "none"}, "notes_on_the_results": {"notes": ["In this method it is a semimetal, whose few free carriers depend on how the Fermi level is smeared. Their plasma energy comes out about 0.7 eV (0.8 along b, 0.7 at 3° from c and 0.7 nearly perpendicular to the bc plane), which is too rough to count as a value, and the plasmon gets none either.", "Up to 8 eV, the mean ε₂ of the transitions between bands has local peaks of 11 at 0.8 eV, 11 at 4.1 eV and 9.4 at 6.0 eV. It is already over 1 at 0.3 eV, the lowest energy that is looked at, so no onset is given.", "The absorption of a small sphere of it in water has no strong, clear peak between 0.5 and 5 eV, but rises to 45 μm² per μm³ by 5 eV. The sphere's plasmon needs ε₁ near −3.5 and a small ε₂.", "The remaining notes are on the crystal's structure and ground state.", "The ground state's bands, in r²SCAN+rVV10, touch or overlap only slightly, and that functional can close a real gap."]}, "run_times": {"this_property": ["r²SCAN+rVV10 single point with independent-particle optics (12 atoms, 200 k-points, 100-point k-mesh for the optics, 238 bands, k·p interpolation between the k-points): 93 s on 16 vCPUs (AMD EPYC)."]}}